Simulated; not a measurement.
{"property": "XPS core-level shifts at a defect", "host": "monoclinic ZrO₂", "formula": "ZrO2", "space_group": "P2_1/c", "defect": "La on a site of Zr next to Ta on a site of Zr", "symbol": "La_Zr–Ta_Zr(0)", "charge": 0, "series": ["Core-level shifts of Ta in monoclinic ZrO₂", "Core-level shifts of the host's atoms around a guest on a site of Zr next to Ta on a site of Zr in monoclinic ZrO₂"], "method": "Every value is calculated by DFT, and not measured, in the plane-wave PAW program VASP 6.6.1. The cell has 144 sites, on a lattice from r²SCAN in our DFT code, with one mean-value k-point, a cutoff of 410 eV and the PAW files La, O, Ta_pv and Zr_sv. The start is the lowest state of this charge in an earlier search of many sites, shapes and spins, in r²SCAN and HSE06. Its relaxation is in the meta-GGA r²SCAN, as a closed shell. That state's bonds, charges and core levels are used to choose at most three atoms, within 5.5 Å of the defect. On that structure, r²SCAN, the screened hybrid HSE06 and the GGA PBEsol give each one's binding energy as the difference of two total energies (ΔSCF), without and with a whole core hole. Its electron leaves the cell, the valence electrons relax, and the atoms and the other core electrons are held. The hole has no spin, and there is no spin–orbit coupling. Such an energy holds a constant of the PAW file, so only its shift is given, from a reference in the same supercell. Our own code aligns each cell with the perfect one by its far atoms' core levels, and takes out the potential of a charged defect's images, as Kumagai and Oba's point charges (Phys. Rev. B 89, 195205) in the crystal's calculated static permittivity. Bader charges are from critic2, with the smooth valence density summed in the whole density's basins, so they can differ from all-electron ones. The warm-ups start from neutral atoms' density, which in a charged cell draws a harmless warning from VASP's mixer (BRMIX).", "definitions": "A positive shift is to a higher binding energy. It's that between two peaks of one sample, with one Fermi level, in the limit of few defects. A defect that moves the Fermi level also moves all the peaks together, which isn't counted. A charged defect's own potential is counted, with no screening by free carriers or by a nearby defect of the other sign. The initial-state part is from the Kohn–Sham core level in the ground state, and the screening part is the rest, which is negative where the electrons screen the hole better than at the reference. The final state is the one that an SCF with a closed shell reached, and there are no satellites, widths or intensities. Few atoms lie beside a dilute defect, so a shift doesn't show that its peak could be seen. A small v is a vacancy.", "lab_check": "This method missed its lab check, whose mark was a mean miss of 25%. On 36 shifts of a host's atom with one or two known bonds changed, r²SCAN's mean miss was 0.63 eV, or 56% of the measured shifts' mean size (59% in HSE06 and 52% in PBEsol). Of the 34 that were measured at 0.3 eV or more, it gave 33 the right sign and 1 almost no shift, but it gave the smaller shift of Si–H in silicon the wrong sign. All are lines of O, C, Si, Ge or As, so no metal's line was checked, and none was measured at a lone defect in a bulk crystal. They are of the same bond at a surface, at an interface or in a film, where its strain, screening and charge differ. Our shift was too large in 13 of the 14 where our defect was charged (mostly O–H), and too small in 15 of the 22 where it was neutral. On 6 shifts between two forms of a guest, mostly in heavily doped or implanted samples, r²SCAN's mean miss was 2.55 eV (89%), with every sign right. Most of that miss is from two shifts in SiO₂ between forms of opposite charge, which it made about 2.5 times too large.", "known_error": "In our tests in r²SCAN, a cell about twice as large moved 35 shifts at 16 charged defects by a mean 0.02 eV (1.5% of their mean size) and at most 0.08, and 12 shifts at 6 neutral ones by a mean 0.04 eV (6%) and at most 0.15, at a deep defect in silicon. A cutoff of 600 eV with harder PAW files for the light elements moved 20 shifts by a mean 0.01 eV (0.7%). Like atoms' core levels in the perfect cells differ by up to 0.04 eV, and mostly by under 0.01, so a shift of under 0.1 eV means little. Searching 61 defects again, with three times the random moves, found a lower state at 7 of their 183 stable charges (4%).", "notes": ["La's own line isn't given, as charge that falls into its 4f shell splits that line.", "In our test on one pair of gas molecules, the frozen core of this PAW file for Ta made the Ta 4f shift 16% larger than all-electron ΔSCF's in PySCF."], "lines": [{"line": "Ta 4f", "atom": "Ta2", "which": "the defect's own Ta", "neighbours_in_r²SCAN": "7 O at 1.94 to 2.24 Å", "Bader_charge_in_r²SCAN_e": 2.92, "against": "the line of Ta_Zr(+1) in the same crystal", "shift_eV": {"r²SCAN": -0.31, "HSE06": -0.32, "PBEsol": -0.3}, "agreement_between_methods": "The three methods agree on the sign. They span 0.02 eV, or 6% of their mean size.", "parts_in_r²SCAN_eV": {"initial_state": -0.31, "screening": 0.0}, "alignment_and_images_included_in_r²SCAN_eV": -0.1, "reference_sites_in_r²SCAN": [{"neighbours": "7 O at 1.94 to 2.22 Å", "Bader_charge_e": 2.94}]}, {"line": "O 1s", "atom": "O3", "which": "the O whose bonds the defect changes most, or one of several such, which is on or near a site of its own, 1.9 Å from the nearest part of the defect", "neighbours_in_r²SCAN": "1 Ta at 1.94 Å, 1 Zr at 2.12 Å and 1 La at 2.45 Å", "Bader_charge_in_r²SCAN_e": -1.24, "against": "the line of O on the same kind of site in the perfect crystal", "shift_eV": {"r²SCAN": 0.1, "HSE06": 0.09, "PBEsol": 0.09}, "shift_from_the_mean_line_of_all_its_sites_eV": {"r²SCAN": -0.13, "HSE06": -0.16, "PBEsol": -0.13}, "agreement_between_methods": "The three methods agree that it's within 0.1 eV of zero. They span 0.01 eV.", "parts_in_r²SCAN_eV": {"initial_state": 0.21, "screening": -0.11}, "alignment_and_images_included_in_r²SCAN_eV": 0.0, "reference_sites_in_r²SCAN": [{"share": 0.5, "neighbours": "4 Zr at 2.15 to 2.27 Å", "Bader_charge_e": -1.36, "shift_from_the_mean_eV": 0.22}, {"is_this_atom's": true, "share": 0.5, "neighbours": "3 Zr at 2.05 to 2.16 Å", "Bader_charge_e": -1.3, "shift_from_the_mean_eV": -0.22}]}, {"line": "O 1s", "atom": "O4", "which": "of the O at and around the defect, the one with the largest initial-state shift, which is on or near a site of its own, 2.0 Å from the nearest part of the defect", "neighbours_in_r²SCAN": "1 Ta at 1.96 Å and 2 Zr at 2.16 to 2.21 Å", "Bader_charge_in_r²SCAN_e": -1.26, "against": "the line of O on the same kind of site in the perfect crystal", "shift_eV": {"r²SCAN": 0.39, "HSE06": 0.42, "PBEsol": 0.37}, "shift_from_the_mean_line_of_all_its_sites_eV": {"r²SCAN": 0.17, "HSE06": 0.17, "PBEsol": 0.15}, "agreement_between_methods": "The three methods agree on the sign. They span 0.05 eV, or 13% of their mean size.", "parts_in_r²SCAN_eV": {"initial_state": 0.46, "screening": -0.07}, "alignment_and_images_included_in_r²SCAN_eV": 0.0, "reference_sites_in_r²SCAN": [{"share": 0.5, "neighbours": "4 Zr at 2.15 to 2.27 Å", "Bader_charge_e": -1.36, "shift_from_the_mean_eV": 0.22}, {"is_this_atom's": true, "share": 0.5, "neighbours": "3 Zr at 2.05 to 2.16 Å", "Bader_charge_e": -1.3, "shift_from_the_mean_eV": -0.22}]}], "structure_in_r²SCAN": {"shape": "One La lies on a 7-fold site of Zr, with 7 O at 2.26 to 2.45 Å. One Ta lies on a 7-fold site of Zr, with 7 O at 1.94 to 2.24 Å. Those two atoms are 3.40 Å apart.", "largest_force_eV_per_Å": 0.03, "triplet_above_the_closed_shell_at_this_structure_and_k_point_eV": 4.15, "nearest_and_most_shifted_atoms": {"columns": "atom, x, y and z (Å from the defect's middle), Bader charge (e), and initial-state shift (eV; O 1s, Ta 4f and Zr 3d) from its own site in the perfect crystal, or for one of the defect's own atoms from its reference", "rows": ["La1 1.229 -0.187 1.162 +2.15 –", "Ta2 -1.229 0.187 -1.162 +2.92 -0.31", "O3 0.361 -0.913 -1.015 -1.24 +0.21", "O4 -0.043 1.620 -1.790 -1.26 +0.46", "O5 -0.720 0.826 0.647 -1.26 +0.13", "O6 -1.866 -1.275 -2.488 -1.33 +0.26", "O7 -2.300 1.174 -2.720 -1.33 +0.30", "O8 -2.880 1.243 -0.225 -1.33 -0.05", "O9 -2.262 -1.373 0.074 -1.35 +0.07", "O10 0.093 -2.015 1.845 -1.29 -0.36", "O11 2.096 1.352 2.654 -1.35 -0.20", "O12 2.910 -1.469 0.002 -1.35 -0.20", "O13 2.496 1.398 -0.171 -1.34 -0.10", "O14 2.506 -1.407 2.857 -1.35 -0.26", "Zr15 -0.766 2.338 -3.747 +2.66 +0.06", "Zr16 -3.473 2.780 -1.532 +2.65 -0.13"]}, "references": {"Ta_Zr(+1)": "One Ta lies on a 7-fold site of Zr, with 7 O at 1.94 to 2.22 Å."}, "primitive_cell_Å": ["5.1534 0.0000 -0.0098", "0.0000 5.2249 0.0000", "-0.8617 0.0000 5.2606"], "supercell_matrix": [[-1, -2, -1], [1, -2, 1], [-2, 1, 1]], "nearest_image_Å": 12.5}, "run_times": ["r²SCAN relaxation in VASP, with core levels and a triplet's single point, 2 runs (144 atoms): 1,235 to 2,237 s each on 16 vCPUs (Intel Xeon).", "r²SCAN relaxation of the perfect cell in VASP, with core levels and Bader charges (144 atoms): 405 s on 16 vCPUs (AMD EPYC).", "r²SCAN single point in VASP, and its Bader charges in critic2, 3 runs (144 atoms): 312 to 333 s each on 16 vCPUs (AMD EPYC, Intel Xeon).", "r²SCAN single points without a core hole and with each, in VASP, from a semilocal warm-up, 3 runs (144 atoms): 319 to 1,577 s each on 16 vCPUs (AMD EPYC, Intel Xeon).", "HSE06 single point without a core hole, in VASP, from a semilocal warm-up, 3 runs (144 atoms): 1,093 to 1,351 s each on 16 vCPUs (AMD EPYC).", "HSE06 single point with a core hole, in VASP, from a semilocal warm-up, 6 runs (144 atoms): 1,145 to 1,717 s each on 16 vCPUs (AMD EPYC, Intel Xeon).", "PBEsol single points without a core hole and with each, in VASP, from a semilocal warm-up, 3 runs (144 atoms): 239 to 623 s each on 16 vCPUs (AMD EPYC, Intel Xeon).", "PBEsol single point without a core hole, in VASP, from a semilocal warm-up (144 atoms): 140 s on 16 vCPUs (AMD EPYC)."]}